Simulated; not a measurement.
{"film": "amorphous InGaZnO₄ of low density (5.24 g/cm³)", "defect": "an oxygen vacancy", "method": "Plane-wave PAW DFT in VASP 6.6.1, with the potentials In_d, Ga_d_GW, Zn, O and H, at 450 eV, in a periodic amorphous cell of about 72 metal atoms, made self-consistent at the one k-point (¼, ¼, ¼). Each run begins with a rough one in PBEsol, which in a charged cell gives a BRMIX warning, as it starts from neutral atoms. Every run is a single point at a structure that r²SCAN relaxed in our DFT code, in a cell that a learned potential had quenched. A defect's structure is a minimum from a search about one site. It needn't be the lowest there, nor its charge the stable one. The cell has one defect for about 100 O, and a uniform background cancels any charge. Its O are matched to the perfect film's by the least movement, which also names any vacant site, and a distance from the defect is from the nearest of that site and its H. The O K edge is the absorption of X-rays by one O's 1s electron, in the dipole approximation, as the mean of three polarisations. The cell is made self-consistent, without spin, with a whole 1s electron or half of one taken from that O and from the cell, in the meta-GGA r²SCAN or LAK. With that density held, the empty levels are found at four special k-points. A line's energy is its level, plus the cost in total energy of the whole hole in the same functional, plus one constant for each method, which puts crystalline ZnO's highest peak at 537.6 eV, the median of seven published spectra, which span 1.1 eV. Lines are Gaussians, 1 eV wide at half height, and there are no vibrations or excitations of a second electron. Everything is for 528 to 548 eV. The edge is where the cross-section first reaches 0.25 Mb, the mean energy is weighted by it, and a peak is a maximum that stands out by 3% of the highest. An initial-state shift is the depth of r²SCAN's 1s level with no hole, less the mean in the perfect cell. For that, the levels of the half of the atoms that lie furthest from the defect are aligned with the perfect cell's. The O is the hydroxyl's, or at a vacancy the one within 4 Å whose level the vacancy changes most, up or down. It's compared with the O at the same site of the perfect film. A film's spectrum would be the mean over all its O. The initial-state shifts aren't corrected for the charged defect's periodic images or background. In, Ga and Zn count as bonded to O within 2.65, 2.35 and 2.5 Å, and to H within 2.45, 2.2 and 2.25, and H to O within 1.3.", "film's_making": "The film is modelled by 8 cubic, periodic and stoichiometric cells of 168 atoms, with no surface and no hydrogen of their own. A learned potential cooled each from a melt, at 10 K/ps from 1,900 to 700 K, in a swollen box that it then released, which left it less dense, with wider voids. r²SCAN relaxed the cells to zero pressure, though a cube keeps a shear stress of about 1 GPa, and aged them: it put a vacancy (neutral, and +2) or a proton at each O, or a hydride beside each metal atom, relaxed, undid that and relaxed again, and kept any form that was over 0.04 eV lower with no O–O or metal–metal bond. A wider search can still find lower ones. A sputtered or ALD film isn't made so, and its structure may differ.", "known_errors": "At three sites in r²SCAN with a whole hole, a 3×3×3 mesh in place of the four k-points changed the cross-section by 1% on average, and moved the edge and peaks by at most 0.1 eV, though a faint peak can come or go. No larger cell was tried, and no second code has repeated a spectrum.", "lab_check": "Six measured peaks of crystalline β-Ga₂O₃, In₂O₃ and Mg(OH)₂ were compared with our nearest ones. On the scale that we had fixed beforehand, from the highest peaks of ZnO and MgO, r²SCAN's with a whole hole were 1.0 eV off on average, or 30% of the peaks' spacing, which misses our bar of 15%. That matched different peaks of MgO, so after seeing the spectra we set the scale here on ZnO alone. On it the miss is 0.5 eV (15%) with a whole hole in either functional, which is no fresh test. Half a hole does as well on the oxides, but gives no separate first peak in the hydroxide. The heights weren't checked, and we found no measured spectrum of a film like these or of a defect.", "series": "O K edges: oxygen vacancies in amorphous InGaZnO₄ of low density (5.24 g/cm³)", "cell": {"name": "cell 2, site 101", "atoms_with_no_defect": "In24 Ga24 Zn24 O96", "side_Å": 13.11, "film's_density_g/cm³": 5.24}, "charge": "+2", "metals_about_the_vacant_site_in_the_perfect_film": "InGa2Zn", "atoms_within_4_Å_of_the_defect_or_described_below,_by_their_numbers_in_this_cell,_xyz_in_Å": "the vacant site: 0.00 0.00 0.00; O 120: -0.92 -0.21 -1.33; O 133: 0.59 0.28 1.72; Ga 25: -1.14 -0.40 1.49; Ga 32: -0.42 1.54 -1.22; Zn 56: -0.31 -1.94 -0.75; In 13: 2.09 1.16 0.68; O 89: 0.69 2.59 0.00; O 96: -1.37 -2.21 1.11; O 90: -2.64 0.51 0.89; O 113: 1.22 -2.70 0.08; O 109: -1.94 2.55 -1.14; O 157: 0.77 2.08 -2.58; O 163: 3.25 0.94 -0.98; O 159: -1.41 -0.15 3.32; Zn 51: -0.21 1.35 3.42; Zn 71: -2.36 -1.22 -2.61; Zn 62: 2.32 0.88 -2.86; O 100: -1.46 -2.90 -2.01; O 102: -1.17 2.78 2.51", "about_this_form": ["A wider search in r²SCAN has since found a lower form at this site and charge.", "The film doesn't go back once this defect is undone, so its changes include a lasting rearrangement."], "O": "atom 133", "is": "the most changed O within 4 Å", "neighbours_(and_how_many_O_each_metal_has)": "Ga at 1.87 Å (4 O), In at 2.02 Å (4 O), Zn at 2.17 Å (4 O)", "from_the_defect_Å": 1.84, "in_the_perfect_film": "Ga at 1.96 Å (5 O), Zn at 2.00 Å (4 O), In at 2.03 Å (5 O)", "moved_from_there_Å": 1.25, "initial-state_shift_in_r²SCAN_eV": 0.06, "of_which_the_change_from_the_perfect_film_eV": 0.86, "absorption_in_the_perfect_film": {"cross-section_in_Mb_at_every_0.5_eV_from_528_eV": {"r²SCAN, whole hole": "0.00 0.00 0.00 0.01 0.08 0.20 0.34 0.43 0.49 0.58 0.65 0.63 0.67 0.68 0.61 0.53 0.43 0.42 0.50 0.60 0.68 0.76 0.76 0.75 0.83 0.81 0.72 0.67 0.62 0.56 0.50 0.48 0.45 0.40 0.35 0.30 0.28 0.30 0.32 0.33 0.34", "r²SCAN, half a hole": "0.00 0.00 0.01 0.03 0.10 0.21 0.36 0.50 0.59 0.65 0.66 0.66 0.69 0.71 0.67 0.56 0.50 0.55 0.59 0.63 0.67 0.70 0.74 0.90 0.99 0.91 0.90 0.92 0.85 0.73 0.66 0.63 0.58 0.51 0.41 0.35 0.36 0.37 0.37 0.38 0.39", "LAK, whole hole": "0.00 0.00 0.00 0.03 0.12 0.25 0.37 0.44 0.48 0.54 0.58 0.57 0.65 0.65 0.58 0.51 0.43 0.42 0.51 0.60 0.67 0.73 0.71 0.71 0.78 0.76 0.70 0.68 0.62 0.53 0.48 0.47 0.44 0.39 0.33 0.28 0.28 0.30 0.31 0.32 0.33"}, "peaks_in_eV_(and_Mb)": {"r²SCAN, whole hole": "534.3 (0.69), 538.7 (0.77), 540.2 (0.84)", "r²SCAN, half a hole": "534.5 (0.71), 539.9 (0.99), 541.4 (0.92)", "LAK, whole hole": "534.2 (0.67), 538.6 (0.73), 540.1 (0.79)"}, "edge_eV": {"r²SCAN, whole hole": 530.65, "r²SCAN, half a hole": 530.64, "LAK, whole hole": 530.49}, "mean_energy_eV": {"r²SCAN, whole hole": 538.69, "r²SCAN, half a hole": 538.92, "LAK, whole hole": 538.65}}, "absorption_with_the_defect": {"cross-section_in_Mb_at_every_0.5_eV_from_528_eV": {"r²SCAN, whole hole": "0.00 0.00 0.00 0.01 0.06 0.21 0.30 0.38 0.59 0.85 0.92 0.78 0.65 0.54 0.52 0.59 0.67 0.68 0.65 0.67 0.67 0.67 0.63 0.53 0.48 0.47 0.43 0.42 0.39 0.36 0.37 0.38 0.39 0.37 0.36 0.40 0.42 0.43 0.45 0.46 0.44", "r²SCAN, half a hole": "0.00 0.00 0.00 0.01 0.08 0.22 0.35 0.45 0.58 0.78 0.85 0.83 0.80 0.70 0.68 0.76 0.80 0.76 0.78 0.79 0.78 0.77 0.73 0.69 0.67 0.59 0.56 0.52 0.46 0.43 0.44 0.44 0.42 0.40 0.43 0.46 0.48 0.50 0.50 0.49 0.49", "LAK, whole hole": "0.00 0.00 0.00 0.01 0.11 0.25 0.29 0.39 0.64 0.85 0.84 0.72 0.62 0.53 0.54 0.61 0.67 0.66 0.64 0.67 0.65 0.62 0.58 0.51 0.47 0.45 0.41 0.40 0.37 0.36 0.37 0.37 0.38 0.36 0.36 0.41 0.42 0.42 0.43 0.43 0.43"}, "peaks_in_eV_(and_Mb)": {"r²SCAN, whole hole": "532.9 (0.93), 536.3 (0.69), 543.8 (0.39)", "r²SCAN, half a hole": "532.9 (0.85), 535.9 (0.80), 537.3 (0.79)", "LAK, whole hole": "532.7 (0.88), 536.2 (0.68), 537.6 (0.67)"}, "edge_eV": {"r²SCAN, whole hole": 530.68, "r²SCAN, half a hole": 530.61, "LAK, whole hole": 530.52}, "mean_energy_eV": {"r²SCAN, whole hole": 538.44, "r²SCAN, half a hole": 538.53, "LAK, whole hole": 538.37}}, "change_from_the_perfect_film_eV": {"edge": {"r²SCAN, whole hole": 0.02, "r²SCAN, half a hole": -0.02, "LAK, whole hole": 0.04}, "mean energy": {"r²SCAN, whole hole": -0.26, "r²SCAN, half a hole": -0.39, "LAK, whole hole": -0.28}}, "run_times": ["r²SCAN ground state, with core levels and field gradients, in VASP, 2 runs (167 to 168 atoms): 746 to 1,088 s each on 16 vCPUs (AMD EPYC).", "r²SCAN single point with a core hole, and its absorption at that density, in VASP, 2 runs (167 to 168 atoms): 1,607 to 2,538 s each on 16 vCPUs (AMD EPYC, Intel Xeon).", "r²SCAN single point with half a core hole, and its absorption at that density, in VASP, 2 runs (167 to 168 atoms): 1,529 to 1,768 s each on 16 vCPUs (Intel Xeon).", "LAK single point with a core hole, and its absorption at that density, in VASP, 2 runs (167 to 168 atoms): 2,689 to 3,226 s each on 16 vCPUs (AMD EPYC, Intel Xeon).", "LAK ground state, with core levels and field gradients, in VASP, 2 runs (167 to 168 atoms): 726 to 921 s each on 16 vCPUs (AMD EPYC)."]}